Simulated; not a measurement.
{"formula": "Pb3O(OH)2I2", "space_group": "C2/m", "property": "electric field gradients and quadrupole couplings", "method": {"name": "r²SCAN", "program": "dft", "known_error": "In our tests on 74 crystals, 83 quadrupole couplings of various elements lay typically 10% from the measured ones, and within 25% four times in five, though small ones can be far off."}, "notes": ["The gradients are for atoms at rest. Vzz is the tensor's principal value of largest size. A coupling is the size of eQVzz/h, for the isotope's tabulated quadrupole moment Q (Stone, IAEA, INDC(NDS)-0833, 2021). A site's number counts its element's sites in the structure's order.", "Spin–orbit coupling is left out, which can move the gradients at and beside Pb and I. In our tests it moved some heavy elements' by next to nothing, and Bi's in Bi₂Se₃ by over half.", "We haven't compared a gradient at Pb1, Pb2 and Pb3 with measurement, so the known error doesn't cover it.", "Our tests had no ²H. Where water or a CH₃, NH₃ or NH₄ group turns, a measured coupling is an average, and can be far smaller.", "The remaining notes are on the crystal's structure and ground state.", "The gap in r²SCAN is typically 20 to 30% too narrow, by our tests.", "With spin–orbit coupling a gap in r²SCAN is usually too narrow, so it needn't be nearer the real one than the gap without."], "caution": "Some of these results are doubtful; see the notes after them.", "values": {"sites": {"Pb1": {"Vzz_1e21_V_per_m2": -25.8, "asymmetry": 0.82}, "Pb2": {"Vzz_1e21_V_per_m2": -16.0, "asymmetry": 0.05}, "Pb3": {"Vzz_1e21_V_per_m2": -22.8, "asymmetry": 0.82}, "O1": {"Vzz_1e21_V_per_m2": 1.55, "asymmetry": 0.49, "isotope": "17O", "quadrupole_coupling_size_MHz": 0.96, "highest_NQR_line_MHz": 0.276}, "O2": {"Vzz_1e21_V_per_m2": 12.0, "asymmetry": 0.34, "isotope": "17O", "quadrupole_coupling_size_MHz": 7.45, "highest_NQR_line_MHz": 2.19}, "H": {"Vzz_1e21_V_per_m2": 4.48, "asymmetry": 0.02, "isotope": "2H", "quadrupole_coupling_size_MHz": 0.31, "highest_NQR_line_MHz": 0.234}, "I1": {"Vzz_1e21_V_per_m2": -11.8, "asymmetry": 0.87, "Vzz_axis": "at 89° to its shortest bond (to Pb)", "isotope": "127I", "quadrupole_coupling_size_MHz": 196, "highest_NQR_line_MHz": 53.0}, "I2": {"Vzz_1e21_V_per_m2": 15.7, "asymmetry": 0.23, "Vzz_axis": "towards a neighbouring Pb", "isotope": "127I", "quadrupole_coupling_size_MHz": 261, "highest_NQR_line_MHz": 77.6}}}, "structure": {"cell": {"a": 13.623, "b": 6.027, "c": 12.373, "beta": 106.72}, "sites": [["Pb", "4i", 0.0613, 0, 0.889], ["Pb", "4i", 0.2027, 0, 0.351], ["Pb", "4i", 0.3818, 0, 0.8866], ["O", "4g", 0, 0.2485, 0], ["O", "8j", 0.0717, 0.238, 0.2486], ["H", "8j", 0.0362, 0.3018, 0.2984], ["I", "4i", 0.1549, 0, 0.5942], ["I", "4i", 0.2879, 0, 0.1331]], "relaxed_in": "r²SCAN", "starting_structure": "a calculated one from the Open Quantum Materials Database"}, "ground_state": {"method": "r²SCAN", "program": "dft", "energy_above_hull_meV_per_atom": 15, "magnetic_order": "none"}, "notes_on_the_results": {"notes": ["By Löwdin's projections, I1's p orbital along the axis of Vzz holds 1.87 electrons, and the two across it 1.78 each on average; I2's p orbital along the axis of Vzz holds 1.70 electrons, and the two across it 1.84 each on average. These counts move charge from anions to cations, so they compare only between sites with like neighbours, and to about 0.03 electron. In our tests an imbalance of under 0.2 electron followed the gradient poorly.", "Where the asymmetry is near 1, Vzz's sign and axis say little."]}, "run_times": {"this_property": ["r²SCAN single point with electric field gradients (20 atoms, 100 k-points): 11 s on 16 vCPUs (AMD EPYC).", "r²SCAN single point (20 atoms, 100 k-points): 17 s on 16 vCPUs (AMD EPYC).", "Together these used 7.5 vCPU-minutes."]}}